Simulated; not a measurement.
{"formula": "Zr2GaSn", "space_group": "P2_1/m", "property": "Bader charges", "method": {"name": "r²SCAN, with Bader's analysis of the density", "program": "our DFT code", "known_error": "In our tests on over 100 crystals, our DFT code's and VASP's mean charges of an element differed by 0.01 e in the median, and by about 0.3 e at most, in perchlorates, where our DFT code's match a calculation with all the electrons."}, "notes": ["A Bader charge is not an oxidation state: in a salt it's usually smaller, and in an alloy it also counts how the atoms share the space.", "Our own script averages the atoms' charges, and gives any maximum of the density on a bond between two like atoms of a non-metal or metalloid to those atoms.", "Electrons between the atoms, as in an electride, count as an atom's unless the density has a maximum there.", "The values leave out spin–orbit coupling."], "values": {"mean_charges_e": {"Zr": 1.29, "Ga": -1.26, "Sn": -1.33}, "mean_basin_volumes_Å3": {"Zr": 16.9, "Ga": 22.4, "Sn": 28.1}}, "structure": {"cell": {"a": 5.652, "b": 3.998, "c": 7.95, "beta": 110.14}, "sites": [["Zr", "2e", 0.1928, 0.25, 0.4213], ["Zr", "2e", 0.7301, 0.25, 0.937], ["Ga", "2e", 0.1155, 0.25, 0.7961], ["Sn", "2e", 0.6149, 0.25, 0.2911]], "relaxed_in": "r²SCAN", "starting_structure": "a calculated one from the Alexandria database"}, "ground_state": {"method": "r²SCAN", "program": "our DFT code", "energy_above_hull_meV_per_atom": 57, "magnetic_order": "none"}, "run_times": {"this_property": ["Our DFT code, r²SCAN single point with Bader charges (8 atoms, 540 k-points): 12 s on 16 vCPUs (AMD EPYC)."]}}